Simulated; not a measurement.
{"formula": "HfMoAl6", "space_group": "P4/mmm", "property": "orbital make-up of the electronic states", "method": {"name": "r²SCAN, with Löwdin's projections of the states", "program": "our DFT code", "known_error": "In our tests on 61 crystals, our DFT code and VASP agreed within 0.05 eV on a centre and 1 point on a share nine times in ten, but another choice of orbitals often changes a share by 10 to 60% of itself, and typically moves a centre by 0.1 eV, or by 0.3 for an early metal's d and 0.7 for a metal's p."}, "notes": ["Our DFT code projects the states on free atoms' orbitals, made orthogonal by Löwdin's method, and our own script averages over energy, so counts and shares are approximate.", "A shell's centre is the mean energy of the middle 80% of its filled states, over all its element's atoms, and its marks are the means around their 10% and 90% points. Its count includes its share of the bonds, so a formally empty shell has one too.", "Energies are from the Fermi level, and states are counted down to −17 eV. A shell may have gaps between its marks, so its centre is a mean and needn't be a level. Weight in a distant band can pull a mark far out, and the centre too.", "Densities of states are of both spins, and are converged to about 5%, except beside narrow peaks and in dips. Those at the Fermi level are averaged over about 0.1 eV, so beside a steep edge they take in its tail.", "The rest of the states lies in shells that aren't named, such as most elements' outer s, or in no orbital, as between the atoms. Most metals' empty p shells aren't projected on, so their neighbours' counts and shares take in part of that weight.", "These states are calculated without spin–orbit coupling, which would split Hf 5d."], "structure": {"cell": {"a": 3.847, "c": 8.55}, "sites": [["Hf", "1a", 0, 0, 0], ["Mo", "1d", 0.5, 0.5, 0.5], ["Al", "1b", 0, 0, 0.5], ["Al", "1c", 0.5, 0.5, 0], ["Al", "4i", 0, 0.5, 0.2546]], "relaxed_in": "r²SCAN", "starting_structure": "a calculated one, made by putting other elements into a structure from the Materials Project or the Crystallography Open Database and relaxing it with the learned potential PET-OMat"}, "values": {"filled_shells": {"Hf 5d": {"electrons_per_atom": 3.7, "centre_eV": -2.39, "lower_mark_eV": -6.0, "upper_mark_eV": -0.6}, "Mo 4d": {"electrons_per_atom": 5.7, "centre_eV": -2.67, "lower_mark_eV": -5.5, "upper_mark_eV": -1.0}, "Al 3p": {"electrons_per_atom": 2.1, "centre_eV": -4.14, "lower_mark_eV": -8.3, "upper_mark_eV": -1.4}}, "states_at_the_fermi_level_per_eV_per_atom": 0.3, "mean_states_per_eV_per_atom_in_ranges_from_the_fermi_level": {"−1.5 to 0 eV": 0.32, "−0.3 to 0 eV": 0.23, "0 to 0.3 eV": 0.38, "0 to 1.5 eV": 0.42}, "shares_at_the_fermi_level_percent": {"Mo 4d": 32, "Hf 5d": 30, "Al 3p": 30, "the rest": 8}, "states_at_the_fermi_level_per_eV_per_atom_of_its_element": {"Hf 5d": 0.72, "Mo 4d": 0.77, "Al 3p": 0.12}}, "ground_state": {"method": "r²SCAN", "program": "our DFT code", "energy_above_hull_meV_per_atom": 18, "magnetic_order": "none"}, "notes_on_the_results": {"notes": ["Within 1.5 eV of the Fermi level the density of states, per eV and atom and averaged over about 0.1 eV, is highest (0.67) at +0.40 eV. It stays above half of that from +0.12 to +0.62 eV. Within 1.5 eV of the Fermi level it is lowest (0.16) at −0.40 eV."]}, "run_times": {"this_property": ["Our DFT code, r²SCAN single point with density of states (8 atoms, 324 k-points, 2,312-point k-mesh for the density of states): 29 s on 4 vCPUs (AMD EPYC)."]}}